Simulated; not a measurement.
{"formula": "MnFeNiSn", "space_group": "F-43m", "property": "relaxed structure and formation energy", "method": {"name": "r²SCAN", "program": "dft", "known_error": "On magnetic metals in our tests, it missed measured formation enthalpies by 0.08 eV per atom and volumes by 2% on average. Its competing phases and elements may have used any of our builds. Put on one zero, their energies agreed within 0.13 meV per atom in nine of ten, but about one magnetic run in fifty ended in another state."}, "notes": ["A learned potential took the relaxation's first steps, and DFT finished it. No distortion of lower symmetry was looked for, except any that an order of spins or orbitals brings, so the crystal may be unstable against one.", "The values with spin–orbit coupling rest on a further run, with no atom moved and the spins started along c. All the others leave it out.", "The hull is built from a list of measured and predicted phases of these elements, in the same method. Most of those were relaxed by a learned potential and then loosely by DFT, which in a few left the potential's cell as it was.", "In our tests the cohesive energies of 22 transition metals missed by 0.4 eV per atom on average, and a compound carries its elements' errors in proportion.", "The states at the Fermi level are averaged over about 0.1 eV.", "Our list of phases has no other structure of this formula, so none was compared.", "r²SCAN puts the magnetic metals Cr, Fe and Co too low in energy beside many of their compounds, so one that has been made can seem unstable, most of all where that element is among its competing phases. In our tests, the formation energies of CoSb, Co₂P, Zr₂Co, HfCo₂, FeGe, FeSi and Cr₃Si lay about 0.1 to 0.2 eV per atom above measured ones, but those of Pt's alloys with Cr or Fe (CrPt₃, FePt, FePt₃ and Fe₃Pt) lay about as far below. r²SCAN puts grey tin, the reference for Sn, about 0.1 eV per atom too far below white tin, the metal (against the real difference in Mehl et al., arXiv:2010.07168). So a metal's formation energy can be about 0.1 eV too high for each Sn atom, as our fit to measured intermetallics also finds, with a wide scatter. That changes its energy above the hull only where elemental Sn is a competing phase.", "r²SCAN can give a metal moments that are too large, or that the real one lacks, and can choose the wrong order."], "caution": "Some of these results are doubtful; see the notes after them.", "values": {"formation_energy_eV_per_atom": -0.053, "energy_above_hull_meV_per_atom": 97, "cohesive_energy_eV_per_atom": 4.0, "band_gap_eV": 0.0, "states_at_fermi_level_per_eV_per_atom": 0.44, "unenhanced_sommerfeld_coefficient_mJ_per_K2_per_mol_of_atoms": 1.04, "density_g_per_cm3": 8.72, "volume_Å3_per_atom": 13.72, "magnetic_order": "ferrimagnetic", "kind_of_order_is_decided_in_this_method": true, "net_moment_μB_per_formula_unit": 4.66, "formation_energy_with_spin_orbit_eV_per_atom": -0.051, "band_gap_with_spin_orbit_eV": 0.0, "states_at_fermi_level_with_spin_orbit_per_eV_per_atom": 0.44, "dimensions_of_bonding": 3, "is_polar": false, "nearest_neighbours_Å": {"Fe–Sn": 2.61, "Mn–Fe": 2.61, "Mn–Ni": 2.61}, "neighbours": {"Mn": "4 Fe at 2.61 Å, 4 Ni at 2.61 Å and 6 Sn at 3.02 Å", "Fe": "4 Mn at 2.61 Å, 4 Sn at 2.61 Å and 6 Ni at 3.02 Å", "Ni": "4 Mn at 2.61 Å, 4 Sn at 2.61 Å and 6 Fe at 3.02 Å", "Sn": "4 Fe at 2.61 Å, 4 Ni at 2.61 Å and 6 Mn at 3.02 Å"}, "lowest_mixture_of_other_formulas": [{"formula": "MnNiSn", "space_group": "F-43m", "share_of_atoms": 0.75, "formation_energy_eV_per_atom": -0.2, "structure_is_from": "our own calculations"}, {"formula": "Fe", "share_of_atoms": 0.25}], "energy_above_that_mixture_meV_per_atom": 97}, "measured": ["Measured on NiFeMnSn (alloy, disordered quaternary Heusler, F-43m): saturation moment per atom 1.045 μB (magnetisation)."], "structure": {"cell": {"a": 6.032}, "sites": [["Mn", "4a", 0, 0, 0], ["Fe", "4c", 0.25, 0.25, 0.25], ["Ni", "4d", 0.75, 0.75, 0.75], ["Sn", "4b", 0.5, 0.5, 0.5]], "relaxed_in": "r²SCAN", "before_relaxation": {"source": "a calculated one from the Open Quantum Materials Database", "space_group": "F-43m", "cell": {"a": 6.01}, "sites": [["Mn", "4a", 0, 0, 0], ["Fe", "4c", 0.25, 0.25, 0.25], ["Ni", "4d", 0.75, 0.75, 0.75], ["Sn", "4b", 0.5, 0.5, 0.5]]}}, "notes_on_the_results": {"notes": ["The formation energy is relative to antiferromagnetic δ-Mn (lower in r²SCAN than its usual form), ferromagnetic bcc Fe, ferromagnetic fcc Ni and grey Sn.", "In its magnetic order, a distortion shifts atoms by up to 0.02 Å, which is averaged out in the structure that is given."]}, "run_times": {"relaxation_and_ground_state": ["The learned potential PET-OMat, first guess at the structure, which DFT may not use (4 atoms): 9 s on 4 vCPUs (Intel Xeon).", "r²SCAN single point, 15 runs (spin-polarised): from 9 s (4 atoms, 6×6×6 k-mesh) to 96 s (8 atoms, 512 k-points, light settings) on 4 vCPUs, summing to 7.6 min.", "r²SCAN single point, 6 runs (spin-polarised): from 15 s (16 atoms, 256 k-points, light settings) to 42 s (16 atoms, 1,024 k-points) on 16 vCPUs, summing to 2.6 min.", "r²SCAN relaxation, 3 runs (4 atoms, 9×9×9 k-mesh, spin-polarised): from 11 s (6 steps) to 17 s (5 steps) on 4 vCPUs, summing to 42 s.", "r²SCAN relaxation, 7 runs (spin-polarised): from 10 s (4 atoms, 16×16×16 k-mesh, 4 steps) to 54 s (16 atoms, 200 k-points, 5 steps) on 16 vCPUs, summing to 2.9 min.", "r²SCAN single point, 2 runs (spin-polarised, light settings): 19 s (4 atoms, 9×9×9 k-mesh) and 2.1 min (8 atoms, 512 k-points) on 4 vCPUs (Intel Xeon).", "r²SCAN single point with band energies (16 atoms, 1,024 k-points, bands at 72 k-points, spin-polarised): 67 s on 16 vCPUs (Intel Xeon).", "r²SCAN single point with density of states (16 atoms, 5×5×5 k-mesh, 10×10×10 k-mesh for the density of states, spin-polarised): 23 s on 16 vCPUs (AMD EPYC).", "r²SCAN+SOC single point with density of states (16 atoms, 5×5×5 k-mesh, 10×10×10 k-mesh for the density of states): 70 s on 16 vCPUs (AMD EPYC).", "Together these used 2.9 vCPU-hours."]}}